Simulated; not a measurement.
{"formula": "ZrF4", "space_group": "P2_1/c", "property": "point defect", "of": {"defect": "interstitial Zr"}, "method": {"name": "r²SCAN supercell at one k-point, searched from several starting structures in PBEsol, corrected for its size, and set against HSE06's band edges", "program": "VASP 6.6.1, with our DFT code for the band edges and the permittivity, and pydefect 0.10.1 for the correction", "known_error": "This sort of defect wasn't checked systematically, but donors' levels deeper than 0.1 eV were 0.4 eV from measured ones on average, and anion vacancies' 0.6 eV; formation energies were 0.5 eV off for Schottky and Frenkel pairs, nearly all in halides, and a like calculation of neutral oxygen vacancies was 0.8 eV off."}, "notes": ["Charges from +4 to +2 were calculated, in a supercell of 80 atoms whose images lie 10.1 Å apart. There, at one mean-value k-point, away from Γ, VASP relaxed ten defect structures with PBEsol, and then, with r²SCAN, the best at each charge that the defect held. A relaxation stops, often at its first step in the second functional, once it is predicted to gain under 4 meV more in the first or 8 meV in the second, and that gain is counted. One that runs out of steps may have up to 50 meV left. The size correction (after Kumagai and Oba) uses a static permittivity of 8.7 to 12.4 by axis.", "Where Zr has a partly filled d or f shell, its levels are less sure, since r²SCAN misplaces such a shell.", "The remaining notes are on the crystal's structure and ground state.", "The measured crystal that matches it was made under high pressure, and may be only metastable at normal pressure.", "The gap of a halide in r²SCAN is typically 25 to 35% too narrow, by our tests."], "caution": "Some of these results are doubtful; see the notes after them.", "structure": {"cell": {"a": 5.589, "b": 5.602, "c": 7.98, "beta": 105.91}, "sites": [["Zr", "4e", 0.2117, 0.1666, 0.1698], ["F", "4e", 0.0053, 0.0399, 0.7086], ["F", "4e", 0.1414, 0.6578, 0.5213], ["F", "4e", 0.3131, 0.2405, 0.4522], ["F", "4e", 0.4827, 0.0423, 0.7348]], "relaxed_in": "r²SCAN", "starting_structure": "a measured one from the Crystallography Open Database"}, "values": {"host_band_gap_eV": 7.84, "stable_charges": [4, 2], "further_charges_may_be_stable": true, "transition_levels": [{"charges": "+4/+2", "above_valence_band_eV": 5.68, "below_conduction_band_eV": 2.16}], "formation_energy_with_fermi_level_at_valence_band_top_eV": {"+4": -21.93, "+3": -16.15, "+2": -10.57}, "formation_energy_with_fermi_level_in_mid_gap_eV": -6.25, "growth_for_these_energies": {"favours_the_defect": "most", "chemical_potentials_from_elements_at_0_K_eV": {"Zr": 0.0}, "in_equilibrium_with": ["elemental Zr"]}, "opposite_growth": {"chemical_potentials_from_elements_at_0_K_eV": {"Zr": -15.87}, "in_equilibrium_with": ["F₂ gas at 1000 K and 1 bar"], "adds_to_formation_energy_eV": 15.87}, "capture_of_a_carrier": {"charge_before": 2, "captures": "hole", "zero_phonon_line_eV": 5.58, "relaxation_energy_eV": 1.41, "mean_phonon_energy_meV": null, "huang_rhys_factor": null, "classical_barrier_to_nonradiative_capture_eV": null, "emission_peak_if_radiative_eV": 4.17, "emission_width_at_300_K_eV": 0.73}}, "ground_state": {"method": "r²SCAN", "program": "our DFT code", "energy_above_hull_meV_per_atom": 0, "magnetic_order": "none"}, "notes_on_the_results": {"notes": ["Aligned by the mean electrostatic potential, HSE06's valence-band top lies 1.06 eV below r²SCAN's, and its conduction-band bottom 0.49 eV above r²SCAN's, whose gap is 6.29 eV with the supercell's settings. Unless it is said below, a deep level stays put while those edges move, so its depth changes by that edge's shift.", "The level (+4/+2) takes more than one electron at once, but there the charge +3 lies 0.10 eV higher, so near that a negative U isn't shown. It isn't known whether the defect can turn negative.", "At a charge of +4, it has 8 F at 1.98 to 2.28 Å, and one F atom has moved 0.8 Å towards it. At a charge of +2, it has 8 F at 2.15 to 2.27 Å.", "At a charge of +2 the defect can capture a hole from the valence-band top, which frees 5.58 eV. The atoms then rearrange, by 22.2 amu^½ Å in mass-weighted distance, and give 1.41 eV to phonons, so the emission peaks at 4.17 eV. Of that relaxation, 0.65 eV is the correction for the cell's size, mostly for the ions' polarisation beyond it. The motion and its forces are only those within the cell. An atom moves by 1.5 Å or more, so that distance is too long if a like site lies nearer. By the forces that set off that motion, the phonons' mean energy is 53 meV, and so the Huang–Rhys factor is 26. That makes the band 0.65 eV wide at half its height in the cold, and 0.73 eV at 300 K. The two states' parabolas cross 3.1 eV up, which is the classical barrier to capture without light. Any error in HSE06's gap passes into these energies. This capture is at the level (+3/+2), 5.58 eV above the valence-band top and 2.26 eV below the conduction-band bottom. That isn't among the levels above, since the state at a charge of +3 misses being stable by 0.10 eV where it comes nearest. In that state, with one unpaired electron and 87% of the atoms' spin on two Zr, it has 8 F at 2.03 to 2.36 Å. One pair of parabolas doesn't describe so long a move, so the phonons' energy, the Huang–Rhys factor and the barrier can't be trusted. This isn't the light of a transition within Zr's own d or f shells, which wasn't calculated. The hole is taken from its band's edge, though by this method it first traps itself in this crystal, by 2.01 eV, which would lower the zero-phonon line by as much. In our tests in GaN, this method's emission peaks were 0.15 to 0.9 eV too low.", "These further numbers aren't settled. With a calculated band mass of 2.8 free-electron masses, a hydrogen-like model would bind the electron at a charge of +1 by roughly 1.5 eV, though it doesn't hold for so tight an orbit.", "Whether a charge more negative than +2 is stable isn't known, since that turns on an energy that this method can't give.", "These numbers aren't settled, and are only for information. With the Fermi level at the valence-band top, the formation energy came out at −2.98 eV or less at a charge of +1 and 4.62 eV or less at 0. A bound isn't a run's energy, but that of the next charge with a weakly bound carrier added.", "F₂ is taken as no richer than at 1000 K and 1 bar, and all else is at 0 K. With the Fermi level less than 5.48 eV above the valence-band top its energy is below zero, so it would form until it had pushed the Fermi level back.", "The size correction reaches 3.8 eV, so the energy at a charge of +4 and +3 is less sure. Each charge's spin was chosen at a k-point that splits degenerate levels, and in PBEsol unless another came close there, so a higher one may be the true one. Only its likeliest places were calculated, so a lower one may have been missed. Only the nearest neighbours are listed, so longer bonds may be left out. HSE06 often makes so wide a gap too narrow, by a few tenths of an eV or, in the widest, by over 2 eV, so levels may lie further from one edge or both than is given, and one just inside the true gap may be missed. The edges' error also passes into the formation energies of charged states, and of those with a shallow or localised carrier."]}, "run_times": {"this_property": ["Our DFT code, r²SCAN single point (20 atoms, 40 k-points): 8 s on 4 vCPUs (AMD EPYC).", "Our DFT code, HSE06 single point with band energies (20 atoms, 24 k-points, bands at 4 k-points): 82 s on 16 vCPUs (AMD EPYC).", "Our DFT code, r²SCAN single point with band energies (20 atoms, 90 k-points, bands at 4 k-points): 16 s on 4 vCPUs (AMD EPYC).", "Our DFT code, r²SCAN DFPT Γ-point phonons, permittivity and Born charges with their ground state (20 atoms, 40 k-points, further k-points of its own for the field's response): 41 s on 16 vCPUs (AMD EPYC).", "pydefect, finite-size charge corrections, 15 runs: 2 to 3 s each on 4 vCPUs (AMD EPYC), summing to 32 s.", "Its runs, timed or not, include those on the perfect crystal, and any on an element, but not those behind its hull of competing phases."]}}